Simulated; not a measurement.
{"pair": "Sb–Ba", "atomic_numbers": [51, 56], "series": ["Short-range repulsion between Sb and another atom", "Short-range repulsion between Ba and another atom"], "about": "The energy of two neutral atoms as they're pushed together, over that of the separate atoms in the same method. It sets how an ion scatters and slows in plasma etching, sputtering and implantation. Each value is that of the lowest electronic state found with the nuclei at rest. A real collision can be too fast to stay in that state, and can eject electrons, and in a solid the neighbours change the last few eV.", "method": "All-electron calculations in PySCF, spin-unrestricted, with scalar relativity (spin-free X2C), Gaussian nuclei, density fitting and no spin–orbit coupling. The basis is Dyall's uncontracted all-electron triple-zeta one, to which we added even-tempered diffuse functions, and d and f functions in its gaps. It has no counterpoise correction. Of the functionals, r²SCAN is the main one, and only ωB97M-V has a term for dispersion.", "search": "At each distance r²SCAN searched the spins and the numbers of filled σ, π, δ and φ orbitals, in the like double-zeta basis, with real orbitals and the symmetry C2v. It moved one electron at a time, tried the neighbouring distances' configurations and orbitals, and tried opposite spins on the two atoms. The other methods ranked up to twelve of its configurations within 2 eV of its lowest, in that basis. Its own lowest few and each of theirs were then run in the triple-zeta basis, where each method gives its lowest. They all start from r²SCAN's orbitals, so they can miss a state that it puts higher or lacks, as where Hartree–Fock would part the two spins further, or slide into another of the same symmetry. No solution's stability was tested, so one may be a saddle point, and too high. For each free atom, up to eight within 2 eV were run in every method. A d-block atom was also run from every high-spin filling of its s and d orbitals, and of their hybrids. Under about 100 eV, Hartree–Fock then made a like search of its own for the pair, and gives the lower of its two results. MP2 and CCSD(T) weren't run on that search's states.", "correlated_methods": "CCSD(T) is unrestricted MP2 in the triple-zeta basis, plus the difference between CCSD(T) and MP2 in the double-zeta one, without its highest empty orbitals. For the pair it's the lowest over the configurations that are lowest in r²SCAN, ωB97M-V or MP2. A run with an amplitude over 0.6 has broken down, and isn't counted, for the pair or for an atom. CCSD(T) also needs the same Hartree–Fock determinant in both bases. So under 100 eV it isn't given where a jump in the difference between their MP2 correlation energies suggests otherwise, as at about 0.2% of points. MP2 and CCSD(T) correlate the outer 25 of the 107 electrons, and are given only at distances where a gap still lies between those and the rest. In MP2 tests of four heavy pairs that freeze shallow shells, that raised the repulsion by up to 4% at 20 to 110 eV, and by up to 16% at a few eV.", "formulas": "ZBL, Kr–C and Molière aren't calculations of this pair. They're the general screened Coulomb formulas that simulators of sputtering and implantation use, with the last two on Firsov's screening length, as in SDTrimSP's manual (Mutzke et al., report IPP 2019-02).", "numerical_checks": "A sample of 89 pairs was searched again, about twice as widely. Atoms with open d shells are the hardest to search, and there is one such atom in 39 of those pairs, and two in 14. Of the sample's 1845 distances, the second search was over 0.05 eV lower at 5 (at worst by 0.08 eV, for Mg–La at 2.2 Å, or 4% of its energy of 2.11 eV), and the first at 4 (at worst by 0.12 eV, for Br–Zr at 2 Å, or 7.1% of its energy of -1.67 eV). At 24 test geometries of 12 pairs, a much finer grid, exact integrals on the same density, and dropping fewer nearly dependent functions each moved r²SCAN's repulsion by at most 0.004 eV, and at most 0.7%.", "lab_check": "This sort of pair hasn't been checked against measurements, which we have only for pairs of noble gases. Pairs of noble gases missed our check against 26 curves of 14 pairs, which were fitted to the scattering of fast beams between 1954 and 1974, and mostly come from one review (Leonas, Sov. Phys. Usp. 15, 266 (1973)). At the middles of those curves, from 0.4 to 78 eV, r²SCAN's closest approach is off by a mean 5.4% (the mark was 5%, the signed mean is +3.7% and the worst 13%), CCSD(T)'s by 5.4% and the ZBL formula's by 9.7%. In its changes between pairs, of a mean 0.61 Å, r²SCAN is off by 21% (the mark was a third), with the right sign in 219 of the 222 over 0.1 Å.", "free_atoms_in_r²SCAN": {"Sb": {"spin": 3, "highest_filled_level_eV": -5.83}, "Ba": {"spin": 0, "highest_filled_level_eV": -3.21}}, "energies_eV": [{"distance_Å": 0.35, "r²SCAN": 10140.3, "LDA": 10113.2, "PBE0": 10135.6, "ωB97M-V": 10141.6, "Hartree–Fock": 10160.9, "ZBL": 10664.4, "Kr–C": 9723.8, "Molière": 11068.7}, {"distance_Å": 0.4, "r²SCAN": 7086.9, "LDA": 7061.8, "PBE0": 7083.6, "ωB97M-V": 7089.1, "Hartree–Fock": 7113.0, "ZBL": 7338.6, "Kr–C": 6636.1, "Molière": 7901.6}, {"distance_Å": 0.45, "r²SCAN": 5079.4, "LDA": 5057.4, "PBE0": 5077.0, "ωB97M-V": 5082.1, "Hartree–Fock": 5105.5, "MP2": 5095.5, "CCSD(T)": 5098.4, "ZBL": 5193.1, "Kr–C": 4651.5, "Molière": 5760.1}, {"distance_Å": 0.5, "r²SCAN": 3734.6, "LDA": 3715.7, "PBE0": 3733.4, "ωB97M-V": 3737.7, "Hartree–Fock": 3761.5, "MP2": 3750.0, "CCSD(T)": 3753.3, "ZBL": 3759.0, "Kr–C": 3333.3, "Molière": 4264.2}, {"distance_Å": 0.6, "r²SCAN": 2065.0, "LDA": 2049.7, "PBE0": 2065.3, "ωB97M-V": 2069.4, "Hartree–Fock": 2092.6, "MP2": 2076.0, "CCSD(T)": 2081.4, "ZBL": 2075.9, "Kr–C": 1804.2, "Molière": 2414.7}, {"distance_Å": 0.7, "r²SCAN": 1235.5, "LDA": 1223.2, "PBE0": 1236.0, "ωB97M-V": 1239.3, "Hartree–Fock": 1260.9, "MP2": 1244.1, "CCSD(T)": 1248.8, "ZBL": 1208.5, "Kr–C": 1029.9, "Molière": 1409.7}, {"distance_Å": 0.8, "r²SCAN": 785.2, "LDA": 775.6, "PBE0": 785.3, "ωB97M-V": 788.2, "Hartree–Fock": 804.3, "MP2": 793.8, "CCSD(T)": 795.7, "ZBL": 731.7, "Kr–C": 610.8, "Molière": 840.8}, {"distance_Å": 0.9, "r²SCAN": 502.9, "LDA": 495.8, "PBE0": 502.7, "ωB97M-V": 505.0, "Hartree–Fock": 516.0, "MP2": 509.2, "CCSD(T)": 510.2, "ZBL": 457.1, "Kr–C": 372.4, "Molière": 509.5}, {"distance_Å": 1.0, "r²SCAN": 326.3, "LDA": 320.6, "PBE0": 326.2, "ωB97M-V": 327.9, "Hartree–Fock": 336.8, "MP2": 330.3, "CCSD(T)": 331.4, "ZBL": 293.1, "Kr–C": 231.7, "Molière": 312.7}, {"distance_Å": 1.1, "r²SCAN": 218.1, "LDA": 213.7, "PBE0": 218.2, "ωB97M-V": 219.5, "Hartree–Fock": 226.4, "MP2": 221.2, "CCSD(T)": 222.1, "ZBL": 192.3, "Kr–C": 146.4, "Molière": 193.8}, {"distance_Å": 1.2, "r²SCAN": 149.7, "LDA": 146.3, "PBE0": 149.8, "ωB97M-V": 150.8, "Hartree–Fock": 156.3, "MP2": 151.9, "CCSD(T)": 152.7, "ZBL": 128.8, "Kr–C": 93.54, "Molière": 121.1}, {"distance_Å": 1.3, "r²SCAN": 104.7, "LDA": 101.8, "PBE0": 104.7, "ωB97M-V": 105.6, "Hartree–Fock": 110.3, "MP2": 106.3, "CCSD(T)": 107.0, "ZBL": 87.88, "Kr–C": 60.32, "Molière": 76.24}, {"distance_Å": 1.4, "r²SCAN": 73.71, "LDA": 71.2, "PBE0": 73.75, "ωB97M-V": 74.52, "Hartree–Fock": 78.73, "MP2": 74.98, "CCSD(T)": 75.69, "ZBL": 60.99, "Kr–C": 39.19, "Molière": 48.27}, {"distance_Å": 1.5, "r²SCAN": 51.87, "LDA": 49.64, "PBE0": 51.92, "ωB97M-V": 52.61, "Hartree–Fock": 56.28, "MP2": 52.83, "CCSD(T)": 53.51, "ZBL": 42.98, "Kr–C": 25.61, "Molière": 30.72}, {"distance_Å": 1.6, "r²SCAN": 36.25, "LDA": 34.12, "PBE0": 36.24, "ωB97M-V": 36.84, "Hartree–Fock": 40.14, "MP2": 36.98, "CCSD(T)": 37.58, "ZBL": 30.71, "Kr–C": 16.82, "Molière": 19.64}, {"distance_Å": 1.8, "r²SCAN": 17.12, "LDA": 15.51, "PBE0": 17.19, "ωB97M-V": 17.69, "Hartree–Fock": 20.48, "MP2": 17.85, "CCSD(T)": 18.29, "ZBL": 16.25, "Kr–C": 7.347, "Molière": 8.116}, {"distance_Å": 2.0, "r²SCAN": 7.36, "LDA": 6.329, "PBE0": 7.6, "ωB97M-V": 8.074, "Hartree–Fock": 10.59, "MP2": 8.369, "CCSD(T)": 8.69, "ZBL": 8.943, "Kr–C": 3.25, "Molière": 3.396}, {"distance_Å": 2.2, "r²SCAN": 2.262, "LDA": 1.478, "PBE0": 2.54, "ωB97M-V": 2.991, "Hartree–Fock": 5.327, "MP2": 3.202, "CCSD(T)": 3.484, "ZBL": 5.068, "Kr–C": 1.453, "Molière": 1.435}, {"distance_Å": 2.4, "r²SCAN": -0.263, "LDA": -0.872, "PBE0": 0.028, "ωB97M-V": 0.437, "Hartree–Fock": 2.488, "MP2": 0.686, "CCSD(T)": 0.861, "ZBL": 2.937, "Kr–C": 0.655, "Molière": 0.612}, {"distance_Å": 2.6, "r²SCAN": -1.388, "LDA": -1.872, "PBE0": -1.089, "ωB97M-V": -0.715, "Hartree–Fock": 1.089, "MP2": -0.424, "CCSD(T)": -0.339, "ZBL": 1.73, "Kr–C": 0.297, "Molière": 0.263}], "closest_approach": {"about": "The turning point of a head-on collision with that energy in the centre-of-mass frame, by interpolating each method's energies.", "values": [{"energy_eV": 1, "distance_Å": {"r²SCAN": 2.281, "LDA": 2.23, "PBE0": 2.303, "ωB97M-V": 2.341, "MP2": 2.365, "CCSD(T)": 2.385, "ZBL": 2.812, "Kr–C": 2.294, "Molière": 2.285}, "formulas'_errors_in_%_of_r²SCAN's_distance": {"ZBL": 23.3, "Kr–C": 0.5, "Molière": 0.1}, "of_the_methods_but_Hartree–Fock": {"spread_in_%_of_r²SCAN's_distance": 6.8, "against_ZBL": "all stop the atoms closer together"}}, {"energy_eV": 3, "distance_Å": {"r²SCAN": 2.161, "LDA": 2.121, "PBE0": 2.175, "ωB97M-V": 2.199, "Hartree–Fock": 2.352, "MP2": 2.212, "CCSD(T)": 2.228, "ZBL": 2.392, "Kr–C": 2.02, "Molière": 2.029}, "formulas'_errors_in_%_of_r²SCAN's_distance": {"ZBL": 10.7, "Kr–C": -6.5, "Molière": -6.1}, "of_the_methods_but_Hartree–Fock": {"spread_in_%_of_r²SCAN's_distance": 4.9, "against_ZBL": "all stop the atoms closer together"}}, {"energy_eV": 10, "distance_Å": {"r²SCAN": 1.932, "LDA": 1.904, "PBE0": 1.937, "ωB97M-V": 1.948, "Hartree–Fock": 2.017, "MP2": 1.956, "CCSD(T)": 1.964, "ZBL": 1.962, "Kr–C": 1.725, "Molière": 1.752}, "formulas'_errors_in_%_of_r²SCAN's_distance": {"ZBL": 1.5, "Kr–C": -10.7, "Molière": -9.3}, "of_the_methods_but_Hartree–Fock": {"spread_in_%_of_r²SCAN's_distance": 3.1, "against_ZBL": "they disagree on the sign"}}, {"energy_eV": 30, "distance_Å": {"r²SCAN": 1.652, "LDA": 1.634, "PBE0": 1.651, "ωB97M-V": 1.657, "Hartree–Fock": 1.686, "MP2": 1.658, "CCSD(T)": 1.663, "ZBL": 1.607, "Kr–C": 1.463, "Molière": 1.505}, "formulas'_errors_in_%_of_r²SCAN's_distance": {"ZBL": -2.7, "Kr–C": -11.4, "Molière": -8.9}, "of_the_methods_but_Hartree–Fock": {"spread_in_%_of_r²SCAN's_distance": 1.8, "against_ZBL": "all stop the atoms farther apart"}}, {"energy_eV": 100, "distance_Å": {"r²SCAN": 1.313, "LDA": 1.305, "PBE0": 1.313, "ωB97M-V": 1.316, "Hartree–Fock": 1.329, "MP2": 1.317, "CCSD(T)": 1.319, "ZBL": 1.266, "Kr–C": 1.185, "Molière": 1.241}, "formulas'_errors_in_%_of_r²SCAN's_distance": {"ZBL": -3.6, "Kr–C": -9.8, "Molière": -5.5}, "of_the_methods_but_Hartree–Fock": {"spread_in_%_of_r²SCAN's_distance": 1.1, "against_ZBL": "all stop the atoms farther apart"}}, {"energy_eV": 300, "distance_Å": {"r²SCAN": 1.02, "LDA": 1.016, "PBE0": 1.02, "ωB97M-V": 1.022, "Hartree–Fock": 1.028, "MP2": 1.023, "CCSD(T)": 1.024, "ZBL": 0.995, "Kr–C": 0.945, "Molière": 1.009}, "formulas'_errors_in_%_of_r²SCAN's_distance": {"ZBL": -2.5, "Kr–C": -7.4, "Molière": -1.2}, "of_the_methods_but_Hartree–Fock": {"spread_in_%_of_r²SCAN's_distance": 0.8, "against_ZBL": "all stop the atoms farther apart"}}, {"energy_eV": 1000, "distance_Å": {"r²SCAN": 0.746, "LDA": 0.743, "PBE0": 0.746, "ωB97M-V": 0.747, "Hartree–Fock": 0.751, "MP2": 0.748, "CCSD(T)": 0.748, "ZBL": 0.737, "Kr–C": 0.705, "Molière": 0.766}, "formulas'_errors_in_%_of_r²SCAN's_distance": {"ZBL": -1.2, "Kr–C": -5.4, "Molière": 2.7}, "of_the_methods_but_Hartree–Fock": {"spread_in_%_of_r²SCAN's_distance": 0.7, "against_ZBL": "all stop the atoms farther apart"}}, {"energy_eV": 3000, "distance_Å": {"r²SCAN": 0.536, "LDA": 0.535, "PBE0": 0.536, "ωB97M-V": 0.536, "Hartree–Fock": 0.537, "MP2": 0.537, "CCSD(T)": 0.537, "ZBL": 0.537, "Kr–C": 0.516, "Molière": 0.561}, "formulas'_errors_in_%_of_r²SCAN's_distance": {"ZBL": 0.2, "Kr–C": -3.6, "Molière": 4.7}, "of_the_methods_but_Hartree–Fock": {"spread_in_%_of_r²SCAN's_distance": 0.4, "against_ZBL": "they disagree on the sign"}}]}, "momentum_transfer_cross_section": {"about": "The classical scattering integral of 1 − cos θ over the impact area, at that energy in the centre-of-mass frame, by our own quadrature. A calculated curve counts only where it's positive, so the pair's attraction is left out. The nuclear stopping is the energy that the moving atom loses to one at rest, integrated over the impact area, and so is that area times half its loss in a head-on collision. It's for the elements' mean masses, and leaves out electronic stopping.", "values": [{"energy_eV": 100, "area_Å²": {"r²SCAN": 6.33, "LDA": 6.24, "PBE0": 6.32, "ωB97M-V": 6.35, "MP2": 6.35, "CCSD(T)": 6.38, "ZBL": 5.79, "Kr–C": 5.01, "Molière": 5.42}, "formulas'_errors_in_%_of_r²SCAN's_area": {"ZBL": -8.4, "Kr–C": -20.9, "Molière": -14.3}, "nuclear_stopping": {"Sb on Ba": {"energy_in_the_laboratory_eV": 189, "eV_Å²": {"r²SCAN": 595.0, "ZBL": 545.0}}, "Ba on Sb": {"energy_in_the_laboratory_eV": 213, "eV_Å²": {"r²SCAN": 671.0, "ZBL": 614.0}}}}, {"energy_eV": 300, "area_Å²": {"r²SCAN": 3.9, "LDA": 3.87, "PBE0": 3.9, "ωB97M-V": 3.91, "MP2": 3.92, "CCSD(T)": 3.93, "ZBL": 3.65, "Kr–C": 3.27, "Molière": 3.67}, "formulas'_errors_in_%_of_r²SCAN's_area": {"ZBL": -6.6, "Kr–C": -16.2, "Molière": -5.9}, "nuclear_stopping": {"Sb on Ba": {"energy_in_the_laboratory_eV": 566, "eV_Å²": {"r²SCAN": 1100.0, "ZBL": 1030.0}}, "Ba on Sb": {"energy_in_the_laboratory_eV": 638, "eV_Å²": {"r²SCAN": 1240.0, "ZBL": 1160.0}}}}, {"energy_eV": 1000, "area_Å²": {"r²SCAN": 2.15, "LDA": 2.14, "PBE0": 2.15, "ωB97M-V": 2.16, "MP2": 2.17, "CCSD(T)": 2.17, "ZBL": 2.06, "Kr–C": 1.89, "Molière": 2.2}, "formulas'_errors_in_%_of_r²SCAN's_area": {"ZBL": -4.2, "Kr–C": -12.4, "Molière": 2.3}, "nuclear_stopping": {"Sb on Ba": {"energy_in_the_laboratory_eV": 1887, "eV_Å²": {"r²SCAN": 2020.0, "ZBL": 1940.0}}, "Ba on Sb": {"energy_in_the_laboratory_eV": 2128, "eV_Å²": {"r²SCAN": 2280.0, "ZBL": 2190.0}}}}, {"energy_eV": 3000, "area_Å²": {"r²SCAN": 1.14, "LDA": 1.14, "PBE0": 1.14, "ωB97M-V": 1.14, "MP2": 1.14, "CCSD(T)": 1.15, "ZBL": 1.14, "Kr–C": 1.05, "Molière": 1.24}, "formulas'_errors_in_%_of_r²SCAN's_area": {"ZBL": -0.4, "Kr–C": -8.0, "Molière": 9.1}, "nuclear_stopping": {"Sb on Ba": {"energy_in_the_laboratory_eV": 5660, "eV_Å²": {"r²SCAN": 3220.0, "ZBL": 3200.0}}, "Ba on Sb": {"energy_in_the_laboratory_eV": 6384, "eV_Å²": {"r²SCAN": 3630.0, "ZBL": 3610.0}}}}]}, "electronic_states": {"about": "In r²SCAN. The screening is the energy as a share of the bare nuclei's repulsion. The spin is the excess of electrons with one spin over those with the other, or 2S. Where S² is well over S(S + 1), the determinant mixes several spin states, and its spin needn't be the true ground state's. Other methods' spins are given where their lowest configuration's differs. A dipole is positive if the second atom's end is. The next configuration's energy is over the lowest's, and is given only where one that was run lies within 1 eV. It has to differ in its numbers of σ, π, δ or φ electrons, or of doubly filled orbitals.", "values": [{"distance_Å": 0.35, "screening": 0.0863, "electrons": "39 σ, 44 π, 20 δ, 4 φ", "spin": 1, "S²": 0.75, "highest_filled_level_eV": -2.96, "dipole_D": 1.13, "next_configuration_eV": 0.65, "starts_tried": 13}, {"distance_Å": 0.4, "screening": 0.0689, "electrons": "38 σ, 45 π, 20 δ, 4 φ", "spin": 1, "S²": 0.75, "highest_filled_level_eV": -3.25, "dipole_D": 1.12, "starts_tried": 8}, {"distance_Å": 0.45, "screening": 0.0556, "electrons": "38 σ, 45 π, 20 δ, 4 φ", "spin": 1, "S²": 0.75, "highest_filled_level_eV": -3.3, "dipole_D": 0.69, "starts_tried": 8}, {"distance_Å": 0.5, "screening": 0.0454, "electrons": "38 σ, 45 π, 20 δ, 4 φ", "spin": 1, "S²": 0.75, "highest_filled_level_eV": -5.7, "dipole_D": -0.32, "starts_tried": 13}, {"distance_Å": 0.6, "screening": 0.0301, "electrons": "40 σ, 45 π, 20 δ, 2 φ", "spin": 3, "S²": 3.75, "highest_filled_level_eV": -5.12, "dipole_D": 1.49, "next_configuration_eV": 0.24, "starts_tried": 22}, {"distance_Å": 0.7, "screening": 0.021, "electrons": "40 σ, 47 π, 20 δ", "spin": 1, "S²": 0.81, "highest_filled_level_eV": -4.4, "dipole_D": 0.08, "starts_tried": 20}, {"distance_Å": 0.8, "screening": 0.0153, "electrons": "43 σ, 46 π, 18 δ", "spin": 5, "S²": 8.75, "highest_filled_level_eV": -3.49, "dipole_D": -0.17, "next_configuration_eV": 0.27, "starts_tried": 23}, {"distance_Å": 0.9, "screening": 0.011, "electrons": "43 σ, 48 π, 16 δ", "spin": 1, "S²": 2.09, "highest_filled_level_eV": -3.66, "dipole_D": 1.5, "next_configuration_eV": 0.26, "starts_tried": 25}, {"distance_Å": 1.0, "screening": 0.00794, "electrons": "43 σ, 48 π, 16 δ", "spin": 1, "S²": 0.75, "highest_filled_level_eV": -3.03, "dipole_D": 1.86, "next_configuration_eV": 0.69, "starts_tried": 16}, {"distance_Å": 1.1, "screening": 0.00583, "electrons": "42 σ, 48 π, 17 δ", "spin": 1, "S²": 0.75, "highest_filled_level_eV": -2.32, "dipole_D": 3.14, "next_configuration_eV": 0.47, "starts_tried": 19}, {"distance_Å": 1.2, "screening": 0.00437, "electrons": "42 σ, 48 π, 17 δ", "spin": 1, "S²": 0.75, "highest_filled_level_eV": -2.6, "dipole_D": 4.21, "next_configuration_eV": 0.94, "starts_tried": 14}, {"distance_Å": 1.3, "screening": 0.00331, "electrons": "42 σ, 48 π, 17 δ", "spin": 1, "S²": 0.75, "highest_filled_level_eV": -2.56, "dipole_D": 4.71, "next_configuration_eV": 0.91, "starts_tried": 14}, {"distance_Å": 1.4, "screening": 0.00251, "electrons": "42 σ, 48 π, 17 δ", "spin": 1, "S²": 0.75, "highest_filled_level_eV": -2.36, "dipole_D": 4.78, "next_configuration_eV": 0.59, "starts_tried": 20}, {"distance_Å": 1.5, "screening": 0.00189, "electrons": "42 σ, 48 π, 17 δ", "spin": 1, "S²": 0.75, "highest_filled_level_eV": -2.13, "dipole_D": 4.69, "next_configuration_eV": 0.21, "starts_tried": 14}, {"distance_Å": 1.6, "screening": 0.00141, "electrons": "43 σ, 48 π, 16 δ", "spin": 1, "S²": 0.75, "highest_filled_level_eV": -2.83, "dipole_D": 1.56, "next_configuration_eV": 0.13, "starts_tried": 12}, {"distance_Å": 1.8, "screening": 0.000749, "electrons": "43 σ, 48 π, 16 δ", "spin": 1, "S²": 0.75, "highest_filled_level_eV": -2.81, "dipole_D": 1.88, "next_configuration_eV": 0.61, "starts_tried": 13}, {"distance_Å": 2.0, "screening": 0.000358, "electrons": "43 σ, 48 π, 16 δ", "spin": 1, "S²": 0.75, "highest_filled_level_eV": -2.74, "dipole_D": 2.91, "starts_tried": 11}, {"distance_Å": 2.2, "screening": 0.000121, "electrons": "43 σ, 48 π, 16 δ", "spin": 1, "S²": 0.76, "highest_filled_level_eV": -3.23, "dipole_D": 5.5, "starts_tried": 14}, {"distance_Å": 2.4, "screening": -1.53e-05, "electrons": "43 σ, 48 π, 16 δ", "spin": 1, "S²": 0.76, "highest_filled_level_eV": -3.67, "dipole_D": 7.45, "starts_tried": 14}, {"distance_Å": 2.6, "screening": -8.77e-05, "electrons": "43 σ, 48 π, 16 δ", "spin": 1, "S²": 0.76, "highest_filled_level_eV": -3.46, "dipole_D": 9.04, "next_configuration_eV": 0.48, "starts_tried": 14}]}, "convergence_with_the_basis": [{"distance_Å": 0.5, "r²SCAN_eV": {"double_zeta": 3794.2, "triple_zeta": 3734.6, "quadruple_zeta": 3701.4}, "triple_over_quadruple_in_%": 0.9}, {"distance_Å": 1.0, "r²SCAN_eV": {"double_zeta": 333.8, "triple_zeta": 326.3, "quadruple_zeta": 325.0}, "triple_over_quadruple_in_%": 0.4}, {"distance_Å": 1.6, "r²SCAN_eV": {"double_zeta": 36.63, "triple_zeta": 36.25, "quadruple_zeta": 35.97}, "triple_over_quadruple_in_%": 0.8}, {"distance_Å": 2.2, "r²SCAN_eV": {"double_zeta": 2.503, "triple_zeta": 2.262, "quadruple_zeta": 2.217}, "triple_over_quadruple_in_%": 2.0}], "against_VASP": {"about": "How close VASP's PAW files can come. These are other runs than those above: r²SCAN without spin and with Fermi smearing of 0.3 eV, for the pair and its atoms, so that both codes treat spin and occupations alike. The values are free energies. VASP had its PBE-made files, a cubic box of 11 Å and the stated cutoff. Its error is against PySCF with all electrons, and includes those of its frozen cores, its overlapping spheres, its cutoff and its box, and that of PySCF's basis. The box's reached 3.5% in tests with Cs, at 3 eV. VASP's error is given as a percentage only where the all-electron repulsion is over 3 eV. A null is a run that didn't converge or finish, as VASP's may not where its spheres overlap far.", "values": [{"distance_Å": 1.1, "all_electrons_eV": 217.2, "VASP_eV": {"Sb and Ba_sv at 400 eV": 167.5, "Sb_sv_GW and Ba_sv_GW at 900 eV": 235.8}, "error_in_%": {"Sb and Ba_sv at 400 eV": -22.9, "Sb_sv_GW and Ba_sv_GW at 900 eV": 8.6}}, {"distance_Å": 1.2, "all_electrons_eV": 148.9, "VASP_eV": {"Sb and Ba_sv at 400 eV": 130.2, "Sb_sv_GW and Ba_sv_GW at 900 eV": 159.1}, "error_in_%": {"Sb and Ba_sv at 400 eV": -12.6, "Sb_sv_GW and Ba_sv_GW at 900 eV": 6.8}}, {"distance_Å": 1.3, "all_electrons_eV": 103.9, "VASP_eV": {"Sb and Ba_sv at 400 eV": 100.5, "Sb_sv_GW and Ba_sv_GW at 900 eV": 108.3}, "error_in_%": {"Sb and Ba_sv at 400 eV": -3.2, "Sb_sv_GW and Ba_sv_GW at 900 eV": 4.2}}, {"distance_Å": 1.4, "all_electrons_eV": 72.9, "VASP_eV": {"Sb and Ba_sv at 400 eV": 75.8, "Sb_sv_GW and Ba_sv_GW at 900 eV": 74.45}, "error_in_%": {"Sb and Ba_sv at 400 eV": 4.0, "Sb_sv_GW and Ba_sv_GW at 900 eV": 2.1}}, {"distance_Å": 1.5, "all_electrons_eV": 50.97, "VASP_eV": {"Sb and Ba_sv at 400 eV": 55.38, "Sb_sv_GW and Ba_sv_GW at 900 eV": 51.47}, "error_in_%": {"Sb and Ba_sv at 400 eV": 8.7, "Sb_sv_GW and Ba_sv_GW at 900 eV": 1.0}}, {"distance_Å": 1.6, "all_electrons_eV": 35.33, "VASP_eV": {"Sb and Ba_sv at 400 eV": 39.33, "Sb_sv_GW and Ba_sv_GW at 900 eV": 35.48}, "error_in_%": {"Sb and Ba_sv at 400 eV": 11.3, "Sb_sv_GW and Ba_sv_GW at 900 eV": 0.4}}, {"distance_Å": 1.8, "all_electrons_eV": 16.31, "VASP_eV": {"Sb and Ba_sv at 400 eV": 18.51, "Sb_sv_GW and Ba_sv_GW at 900 eV": 16.32}, "error_in_%": {"Sb and Ba_sv at 400 eV": 13.5, "Sb_sv_GW and Ba_sv_GW at 900 eV": 0.1}}, {"distance_Å": 2.0, "all_electrons_eV": 6.648, "VASP_eV": {"Sb and Ba_sv at 400 eV": 7.757, "Sb_sv_GW and Ba_sv_GW at 900 eV": 6.687}, "error_in_%": {"Sb and Ba_sv at 400 eV": 16.7, "Sb_sv_GW and Ba_sv_GW at 900 eV": 0.6}}, {"distance_Å": 2.2, "all_electrons_eV": 1.635, "VASP_eV": {"Sb and Ba_sv at 400 eV": 2.228, "Sb_sv_GW and Ba_sv_GW at 900 eV": 1.71}}, {"distance_Å": 2.4, "all_electrons_eV": -0.909, "VASP_eV": {"Sb and Ba_sv at 400 eV": -0.55, "Sb_sv_GW and Ba_sv_GW at 900 eV": -0.813}}]}, "run_times": ["a free atom's levels in PySCF, in r²SCAN and then Hartree–Fock, to choose its frozen core, 2 runs (1 atoms): 6 to 17 s each on 16 vCPUs (AMD EPYC).", "all-electron runs of a free atom in PySCF: a search of its configurations in r²SCAN, and then LDA, PBE0, ωB97M-V, Hartree–Fock, MP2 and CCSD(T), 2 runs (1 atoms): 113 to 137 s each on 16 vCPUs (AMD EPYC).", "all-electron runs of the pair at each distance in PySCF: a search of its configurations in r²SCAN, and then LDA, PBE0, ωB97M-V, Hartree–Fock, MP2 and CCSD(T) (2 atoms): 7,079 s on 32 vCPUs (AMD EPYC).", "a search of the pair's configurations, in all-electron Hartree–Fock in PySCF (2 atoms): 1,729 s on 32 vCPUs (AMD EPYC).", "all-electron r²SCAN single points without spin in PySCF, of the pair and its atoms (2 atoms): 202 s on 16 vCPUs (AMD EPYC)."]}